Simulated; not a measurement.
{"formula": "BaAgNbSe4", "space_group": "P2_1/m", "property": "refractive index and optical absorption", "method": {"name": "r²SCAN+rVV10 by independent particles, moved to HSE06's gap, without excitons, local fields, phonons or spin–orbit coupling", "program": "dft", "known_error": "In our tests on 54 crystals with direct gaps over 1.2 eV, it missed the refractive index measured below the gap by 3% on average, while Abbe numbers were about a quarter too high, and absorption near the edge was often only half the measured."}, "notes": ["The onsets share the error of HSE06's gap. In our tests on nine compounds of Cu with an early transition metal, HSE06 was usually too wide, by 0.3 eV on average, and in two such oxides of Ag it was within 0.25.", "Coordinates of k are in the reciprocal axes of the conventional cell.", "The remaining notes are on the crystal's structure and ground state.", "r²SCAN+rVV10 puts Cu's and Ag's filled d levels too high, so such a compound's gap is typically 0.6 to 1.1 eV too narrow, and can close."], "structure": {"cell": {"a": 6.259, "b": 7.461, "c": 8.871, "beta": 104.79}, "sites": [["Ag", "2e", 0.1966, 0.25, 0.3533], ["Ba", "2e", 0.262, 0.25, 0.9206], ["Nb", "2e", 0.6958, 0.25, 0.3109], ["Se", "2e", 0.8526, 0.25, 0.0857], ["Se", "2e", 0.9611, 0.25, 0.5576], ["Se", "4f", 0.4562, -0.0065, 0.2737]], "relaxed_in": "r²SCAN+rVV10", "starting_structure": "a calculated one from the Alexandria database"}, "values": {"refractive_index_at_long_wavelengths": 2.7, "electronic_permittivity": 7.27, "refractive_index_at_589_nm": 3.18, "refractive_index_at_589_nm_by_polarisation": {"at 34° from c": 3.05, "along b": 3.11, "at 49° from a": 3.37}, "birefringence_at_long_wavelengths": 0.162, "birefringence_at_589_nm": 0.317, "abbe_number": null, "onset_of_direct_absorption_at_1_per_μm_eV": 2.19, "onset_above_band_gap_eV": 0.09, "onset_of_direct_absorption_at_10_per_μm_eV": 2.46, "direct_absorption_at_589_nm_per_μm": 0, "efficiency_of_an_ideal_solar_cell_0.5_μm_thick_by_direct_absorption_percent": 17.1}, "ground_state": {"method": "r²SCAN+rVV10", "program": "dft", "energy_above_hull_meV_per_atom": 70, "magnetic_order": "none"}, "notes_on_the_results": {"notes": ["Every transition is moved up by 0.48 eV, which makes the least direct gap 2.18 eV, as in HSE06. The band gap in HSE06 is 2.10 eV, and without phonons nothing is absorbed between the two.", "The transition across r²SCAN+rVV10's least direct gap, at a point near k = (0.46, 0, 0.07), is weak: its Kane energy 2|p|²/m is 0.41 eV, as a mean over polarisations. The first transition at that point whose mean Kane energy is 1 eV or more lies 1.32 eV higher.", "Some polarisation reaches 1 per μm at 2.18 eV, and at 2.36 eV all of them do, a spread of 0.18 eV. The first polarisation lies along b and the last nearly perpendicular to the bc plane, 90° apart.", "Up to 9 eV, the mean ε₂, smoothed by 0.1 eV, has peaks of 8.3 at 3.5 eV and 7.2 at 6.2 eV.", "The mean index rises by 0.5198 from 656 to 486 nm, for an Abbe number of 4.2, which doesn't count, since the crystal absorbs at or near those wavelengths.", "Sunlight (AM1.5G) offers 12.4 mA/cm² above the band gap of 2.10 eV, of which a film 500 nm thick on a mirror, with no reflection at its front, absorbs 10.4 by direct transitions. With only the radiative loss of a perfect absorber with that gap, a film's efficiency would be 17.1%."]}, "run_times": {"this_property": ["HSE06 single point with band energies (14 atoms, 24 k-points, bands at 8 k-points): 35 s on 16 vCPUs (AMD EPYC).", "r²SCAN+rVV10 single point with independent-particle optics (14 atoms, 48 k-points, 24-point k-mesh for the optics, 197 bands, k·p interpolation between the k-points): 99 s on 4 vCPUs (AMD EPYC).", "r²SCAN+rVV10 single point with independent-particle optics (14 atoms, 48 k-points, 1 k-point for the optics, 47 empty bands): 50 s on 4 vCPUs (AMD EPYC).", "Together these used 19 vCPU-minutes."]}}